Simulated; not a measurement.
{"material": "amorphous SiO₂/largely crystalline HfO₂ with an oxide layer of P", "family": "dipole layers between amorphous silica and largely crystalline hafnia", "design": {"dopant": "P", "codopant": null, "share": 50}, "added_cations_1e14_per_cm2": {"P": 7.26}, "method": "Learned potentials made this structure. NEP89 quenched the two films, and PET-MAD relaxed them, and then, with every mass set to 25 u, melted the middle of the stack at 5000 K, held it at 3200 K for 4.5 ps, cooled it to 1400 K in 9 ps and then to 100 K, and relaxed it. r²SCAN at 500 eV (PAW, Γ point, dipole correction) then relaxed it for up to 12 steps, towards 0.12 eV/Å. Atoms tagged 0 stayed where the potentials put them, and those tagged 2 moved as one body. The undoped stacks' and crystalline oxides' values were calculated beforehand in the DFT code, with the same PAW files. A threshold shift is the vacuum step of a blank, which is the same stack with a layer of HfO₂, less this stack's. In trials with P alone, no chain of bonds joined the silica to the hafnia in 3 of 16 cells. The shift of such a cell is that of two separate faces with the oxide between them, and not of a bonded gate stack.", "check_against_measurements": "This method missed its check: for six elements, differences between mean shifts were 0.32 V off, where 0.25 was allowed and predicting no change gives 0.44. That supports a large change's direction, and not its size. The other quantities are unchecked. No measured shift was compared for P.", "limits": "There is no silicon channel, gate metal or fixed charge, and the layer was put at the interface by hand. The potentials have no explicit long-range electrostatics. PET-MAD's energies favour large dipoles more than r²SCAN's do, so it probably exaggerates differences between layers. The slab's free faces can set its gap. The melt's height is fixed by an assumed volume for each oxide, which the added thickness mostly repeats.", "note": "This is one small glass. Its step scatters from glass to glass by 0.6 to 1.2 V, depending on the layer, so only the mean of many is a prediction. A state's shares are as the DFT code divides it among the atoms, and another division would give other shares.", "zero_of_the_shifts": "The blank only adds HfO₂ to HfO₂, which should shift nothing, yet its vacuum step lies 0.26 ± 0.05 V from that of the stack with no layer, for an unknown cause. So the zero of these shifts is unsure by about that much, and those from the blank were mostly more negative than the measured ones.", "threshold_shift_of_all_cells_V": {"mean": -0.386, "standard_error": 0.126, "cells": 123, "mean_from_the_stack_with_no_layer": -0.117}, "r2SCAN": {"vacuum_step_hafnia_less_silica_eV": -1.435, "slab_gap_eV": 4.144, "highest_filled_state_shares": {"O": 0.94, "Si": 0.0, "Hf": 0.02, "P": 0.04}, "lowest_empty_state_shares": {"O": 0.4, "Si": 0.0, "Hf": 0.6, "P": 0.0}, "threshold_shift_V": -0.564, "largest_force_left_eV_per_angstrom": 0.066, "dopants": {"P": {"effective_coordination_number": 3.83, "oxygen_bond_angstrom": 1.532, "share_of_its_oxygens_on_Si": 0.15, "share_of_its_oxygens_on_Hf": 0.52}}, "Si_O_Si_bridges": 46, "oxygens_on_one_Si": 4, "O_O_bonds": 0}, "HSE06_on_that_structure": {"vacuum_step_hafnia_less_silica_eV": -1.529, "slab_gap_eV": 5.269}, "structure_from_the_learned_potentials": {"cell_angstrom": [10.5, 10.5, 30.0], "elements": "O O O O Si O O Si O O O Si O O Si O O Si O O O O O O O O O O Si O Si O Si O O Si O Si O O O O Si O Si O O Si O O Si Si Si O O Si O O O O O Si Si O Si Si O Si Si Si O O O O O O O O O O O Hf Hf O Hf Hf O O O O O O O O O O O O O Hf O Hf O Hf O O O Hf O O O O Hf O O O O O Hf O Hf O Hf Hf Hf Hf Hf Hf Hf Hf O O O Hf Hf O O Hf O O O Hf O Hf P O O O O P O O O O O O P O O O O P O P O O O P O P O P", "tags": "1011110101001111001100110100100110001000100101010101011100000001010010011121111122212121112221212222221212111222111122121121111121221222222211121111111111111111111111111111", "positions_angstrom": [[0.977, 2.048, 9.611], [8.316, 8.392, 5.28], [5.018, 3.898, 11.472], [2.279, 10.457, 12.331], [3.389, 0.932, 12.952], [8.813, 5.924, 14.883], [6.318, 6.711, 5.102], [4.383, 2.413, 11.421], [1.421, 1.264, 5.356], [4.33, 1.66, 9.944], [6.534, 1.057, 5.78], [5.37, 5.598, 5.793], [4.523, 9.408, 10.178], [4.503, 5.096, 9.331], [9.172, 8.826, 12.673], [0.859, 5.193, 12.259], [9.181, 1.003, 5.422], [1.27, 0.757, 8.652], [8.102, 9.961, 12.189], [9.151, 1.053, 10.394], [0.269, 9.429, 5.556], [5.67, 9.144, 5.588], [9.498, 9.009, 14.296], [3.343, 7.447, 8.929], [2.613, 5.385, 7.396], [6.817, 5.694, 10.918], [7.86, 4.992, 7.958], [8.038, 2.604, 7.138], [5.235, 5.372, 10.764], [3.978, 0.631, 5.556], [2.709, 4.539, 6.012], [9.177, 6.131, 9.954], [3.768, 7.971, 10.414], [3.137, 3.019, 6.31], [5.168, 0.045, 7.854], [8.206, 8.943, 8.18], [1.354, 10.046, 9.739], [0.126, 0.5, 5.939], [1.202, 4.577, 5.42], [2.591, 0.856, 7.726], [10.405, 0.829, 18.758], [9.595, 8.329, 7.602], [6.825, 8.054, 5.863], [4.583, 6.809, 11.202], [2.78, 1.459, 6.225], [7.778, 1.423, 18.07], [8.992, 4.563, 5.618], [8.33, 6.064, 11.35], [10.44, 6.802, 5.628], [6.596, 0.523, 10.116], [10.389, 5.257, 6.101], [1.49, 9.493, 11.284], [3.793, 6.082, 8.237], [0.059, 9.13, 11.907], [9.337, 3.561, 9.601], [7.999, 10.444, 10.639], [3.939, 5.173, 5.124], [8.042, 10.459, 7.615], [7.034, 8.044, 7.492], [0.086, 0.824, 7.551], [4.993, 6.322, 7.194], [9.786, 8.22, 5.986], [7.77, 4.099, 6.608], [8.247, 9.068, 9.775], [9.235, 4.966, 8.827], [5.114, 0.27, 9.486], [6.305, 4.276, 5.95], [5.329, 0.082, 6.231], [10.082, 2.371, 10.363], [7.97, 1.132, 6.503], [10.423, 5.112, 7.735], [2.401, 8.181, 11.222], [6.966, 6.954, 19.96], [0.094, 4.526, 18.798], [5.653, 7.049, 24.844], [2.161, 5.609, 20.073], [9.726, 3.388, 21.227], [4.51, 5.376, 19.248], [4.469, 0.031, 21.116], [0.029, 9.907, 16.496], [8.415, 1.797, 23.082], [1.695, 8.794, 24.47], [4.282, 0.045, 23.371], [1.991, 10.327, 17.832], [9.529, 3.547, 23.371], [5.862, 5.447, 20.705], [5.694, 5.292, 22.888], [5.046, 7.428, 14.716], [8.679, 0.617, 15.331], [10.029, 6.94, 21.222], [8.095, 7.043, 24.897], [2.843, 0.045, 24.895], [3.166, 5.296, 23.083], [6.914, 3.701, 20.577], [0.402, 7.047, 24.842], [4.437, 3.525, 21.253], [5.653, 3.545, 24.846], [0.445, 8.793, 22.886], [2.843, 3.545, 24.898], [1.695, 5.295, 24.47], [8.094, 0.044, 24.895], [6.947, 8.794, 24.472], [4.279, 8.718, 19.219], [1.695, 1.793, 24.471], [1.669, 3.51, 21.197], [0.443, 5.296, 22.884], [7.027, 0.376, 20.86], [0.224, 8.797, 20.741], [4.687, 7.126, 21.294], [3.166, 1.796, 23.082], [8.417, 8.794, 23.082], [8.415, 5.296, 23.08], [7.801, 7.698, 18.176], [3.713, 7.182, 16.918], [1.347, 6.452, 17.727], [8.299, 8.901, 16.503], [8.094, 3.546, 24.898], [5.693, 1.787, 22.889], [3.112, 6.974, 18.846], [0.443, 1.786, 22.886], [3.098, 3.784, 19.787], [6.878, 9.331, 18.955], [6.946, 1.793, 24.473], [5.712, 8.856, 20.621], [2.927, 10.262, 19.678], [0.325, 5.044, 20.813], [0.668, 1.768, 20.785], [8.408, 0.099, 19.431], [4.28, 3.546, 23.375], [5.944, 2.046, 20.808], [2.843, 7.044, 24.896], [5.694, 8.793, 22.888], [1.866, 8.365, 19.738], [9.532, 0.046, 23.369], [6.946, 5.295, 24.473], [3.166, 8.795, 23.081], [0.403, 3.547, 24.84], [4.281, 7.047, 23.372], [5.653, 0.046, 24.844], [0.402, 0.045, 24.842], [4.931, 1.134, 12.377], [7.47, 1.953, 16.279], [3.404, 3.472, 17.686], [9.532, 7.046, 23.369], [9.412, 4.658, 15.272], [6.151, 7.416, 17.04], [8.832, 4.757, 12.213], [3.582, 0.434, 14.53], [8.582, 7.386, 12.245], [10.285, 4.266, 12.575], [4.04, 1.205, 16.818], [10.151, 3.846, 14.108], [0.844, 1.82, 16.592], [1.585, 10.43, 21.116], [9.635, 0.13, 21.177], [8.477, 3.594, 15.879], [9.213, 9.731, 15.651], [2.979, 2.414, 12.334], [2.395, 1.799, 19.631], [4.626, 9.395, 16.293], [5.75, 3.038, 16.766], [0.748, 0.61, 17.404], [0.114, 4.808, 16.314], [4.622, 0.285, 15.674], [9.345, 8.788, 19.235], [5.988, 0.785, 15.306], [9.291, 6.352, 17.793], [4.563, 2.533, 17.548], [4.969, 2.04, 18.962], [4.929, 7.694, 16.142], [10.364, 2.837, 11.91], [0.112, 5.588, 17.692]]}, "structure_after_r2SCAN": {"cell_angstrom": [10.5, 10.5, 30.0], "elements": "O O O O Si O O Si O O O Si O O Si O O Si O O O O O O O O O O Si O Si O Si O O Si O Si O O O O Si O Si O O Si O O Si Si Si O O Si O O O O O Si Si O Si Si O Si Si Si O O O O O O O O O O O Hf Hf O Hf Hf O O O O O O O O O O O O O Hf O Hf O Hf O O O Hf O O O O Hf O O O O O Hf O Hf O Hf Hf Hf Hf Hf Hf Hf Hf O O O Hf Hf O O Hf O O O Hf O Hf P O O O O P O O O O O O P O O O O P O P O O O P O P O P", "tags": "1011110101001111001100110100100110001000100101010101011100000001010010011121111122212121112221212222221212111222111122121121111121221222222211121111111111111111111111111111", "positions_angstrom": [[0.987, 2.025, 9.636], [8.316, 8.392, 5.28], [4.976, 3.93, 11.481], [2.079, 10.547, 12.164], [3.144, 1.043, 12.8], [8.498, 5.996, 14.524], [6.318, 6.711, 5.102], [4.279, 2.476, 11.34], [1.421, 1.264, 5.356], [4.298, 1.722, 9.869], [6.534, 1.057, 5.78], [5.37, 5.598, 5.793], [4.437, 9.465, 10.175], [4.458, 5.087, 9.335], [9.033, 8.844, 12.608], [0.77, 5.162, 12.098], [9.181, 1.003, 5.422], [1.27, 0.757, 8.652], [8.003, 10.011, 12.137], [9.122, 1.044, 10.323], [0.269, 9.429, 5.556], [5.67, 9.144, 5.588], [9.222, 9.051, 14.238], [3.35, 7.46, 8.914], [2.613, 5.385, 7.396], [6.759, 5.721, 10.826], [7.86, 4.992, 7.958], [8.038, 2.604, 7.138], [5.18, 5.4, 10.755], [3.978, 0.631, 5.556], [2.709, 4.539, 6.012], [9.158, 6.162, 9.914], [3.717, 8.006, 10.404], [3.137, 3.019, 6.31], [5.168, 0.045, 7.854], [8.206, 8.943, 8.18], [1.255, 9.983, 9.659], [0.126, 0.5, 5.939], [1.202, 4.577, 5.42], [2.591, 0.856, 7.726], [9.883, 0.97, 18.614], [9.595, 8.329, 7.602], [6.825, 8.054, 5.863], [4.539, 6.843, 11.192], [2.78, 1.459, 6.225], [7.333, 1.57, 17.775], [8.992, 4.563, 5.618], [8.262, 6.089, 11.274], [10.44, 6.802, 5.628], [6.539, 0.564, 10.101], [10.389, 5.257, 6.101], [1.364, 9.458, 11.209], [3.793, 6.082, 8.237], [-0.051, 9.093, 11.874], [9.353, 3.557, 9.579], [7.942, 10.474, 10.589], [3.939, 5.173, 5.124], [8.042, 10.459, 7.615], [7.034, 8.044, 7.492], [0.086, 0.824, 7.551], [4.993, 6.322, 7.194], [9.786, 8.22, 5.986], [7.77, 4.099, 6.608], [8.192, 9.075, 9.769], [9.235, 4.966, 8.827], [5.065, 0.303, 9.468], [6.305, 4.276, 5.95], [5.329, 0.082, 6.231], [10.065, 2.349, 10.337], [7.97, 1.132, 6.503], [10.423, 5.112, 7.735], [2.336, 8.187, 11.202], [6.354, 7.138, 19.733], [-0.608, 4.792, 18.61], [5.03, 7.21, 24.621], [1.571, 5.742, 19.804], [9.149, 3.545, 21.0], [3.93, 5.54, 19.012], [3.88, 0.183, 20.901], [-0.534, 10.04, 16.427], [7.793, 1.959, 22.858], [1.073, 8.956, 24.247], [3.659, 0.207, 23.148], [1.472, 10.517, 17.627], [8.907, 3.709, 23.148], [5.255, 5.628, 20.486], [5.071, 5.453, 22.665], [4.436, 7.62, 14.496], [8.235, 0.726, 15.047], [9.432, 7.106, 20.999], [7.472, 7.205, 24.673], [2.22, 0.206, 24.672], [2.544, 5.457, 22.86], [6.347, 3.907, 20.403], [-0.22, 7.208, 24.619], [3.846, 3.71, 21.032], [5.03, 3.706, 24.623], [-0.178, 8.955, 22.662], [2.221, 3.706, 24.675], [1.072, 5.456, 24.247], [7.472, 0.206, 24.671], [6.325, 8.955, 24.248], [3.696, 8.875, 18.994], [1.073, 1.954, 24.247], [1.094, 3.679, 20.945], [-0.179, 5.457, 22.661], [6.442, 0.583, 20.616], [-0.378, 8.959, 20.524], [4.067, 7.289, 21.062], [2.544, 1.958, 22.859], [7.795, 8.956, 22.858], [7.792, 5.457, 22.857], [7.181, 7.877, 17.943], [3.115, 7.319, 16.7], [0.691, 6.725, 17.563], [7.719, 9.077, 16.27], [7.471, 3.708, 24.675], [5.071, 1.948, 22.665], [2.515, 7.141, 18.637], [-0.18, 1.948, 22.663], [2.541, 3.926, 19.534], [6.28, 9.523, 18.721], [6.323, 1.955, 24.249], [5.118, 9.017, 20.386], [2.343, 10.417, 19.498], [-0.255, 5.209, 20.597], [0.092, 1.934, 20.578], [7.829, 0.264, 19.211], [3.658, 3.708, 23.151], [5.386, 2.256, 20.622], [2.221, 7.206, 24.673], [5.072, 8.954, 22.665], [1.288, 8.531, 19.561], [8.909, 0.207, 23.146], [6.324, 5.456, 24.249], [2.544, 8.956, 22.858], [-0.22, 3.708, 24.617], [3.659, 7.208, 23.148], [5.031, 0.208, 24.621], [-0.22, 0.207, 24.619], [4.726, 1.19, 12.334], [7.03, 2.097, 16.0], [2.912, 3.635, 17.411], [8.909, 7.207, 23.146], [9.071, 4.756, 15.02], [5.559, 7.53, 16.811], [8.743, 4.742, 12.077], [3.16, 0.627, 14.397], [8.449, 7.412, 12.166], [10.189, 4.264, 12.469], [3.608, 1.34, 16.688], [10.017, 3.951, 14.014], [0.236, 1.977, 16.424], [0.985, 10.599, 20.917], [9.027, 0.282, 20.963], [8.077, 3.697, 15.527], [8.73, 9.857, 15.481], [2.809, 2.514, 12.128], [1.856, 1.95, 19.43], [4.088, 9.526, 16.15], [5.295, 3.182, 16.516], [0.2, 0.77, 17.243], [-0.36, 4.972, 16.171], [4.17, 0.414, 15.551], [8.736, 8.946, 19.019], [5.556, 0.843, 15.182], [8.649, 6.555, 17.449], [4.1, 2.729, 17.32], [4.484, 2.315, 18.761], [4.331, 7.841, 15.93], [10.268, 2.799, 11.899], [-0.513, 5.826, 17.487]]}, "run_times": ["melt and quench of 2 cells with the learned potential PET-MAD, 64 runs (172 atoms): 2,562 to 6,478 s each on 4 vCPUs (AMD EPYC, Intel Xeon).", "r²SCAN relaxation, 127 runs (172 atoms): 106 to 929 s each on 16 vCPUs (AMD EPYC, Intel Xeon).", "HSE06 single point, 4 runs (172 atoms): 365 to 768 s each on 16 vCPUs (AMD EPYC, Intel Xeon)."]}